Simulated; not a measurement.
{"formula": "CaCm2S4", "space_group": "I-42d", "property": "relaxed structure and formation energy", "method": {"name": "r²SCAN", "program": "dft", "known_error": "On compounds of Pa to Cm in our tests, with or without rVV10, it missed over 50 measured formation enthalpies by 0.07 to 0.08 eV per atom and 147 volumes by 2.2% on average."}, "notes": ["DFT took every step of the relaxation. No distortion of lower symmetry was looked for, except any that an order of spins or orbitals brings, so the crystal may be unstable against one.", "The values with spin–orbit coupling rest on a further run, with no atom moved and the spins started along c. All the others leave it out. With Pa to Cm we haven't tested the coupling's effect on the formation energy against measurement, and it can differ much between functionals and between programs.", "The hull is built from a list of measured and predicted phases of these elements, in the same method. Most of those were relaxed by a learned potential and then loosely by DFT, which in a few left the potential's cell as it was.", "In our tests the cohesive energies of Th to Cm missed by up to 1 eV per atom.", "The density takes Cm's mass number as 247.", "Nearly all the compounds of Cm from which the hull is built are copies of like elements' compounds, so a missing competing phase is likelier than usual.", "Curium has no stable isotope, so this crystal is radioactive.", "The gap in r²SCAN is typically 20 to 30% too narrow, by our tests.", "r²SCAN can choose the wrong magnetic order, or give one to a crystal that really has none."], "structure": {"cell": {"a": 8.488, "c": 8.522}, "sites": [["Ca", "4a", 0, 0, 0], ["Cm", "8d", 0.3706, 0.25, 0.125], ["S", "16e", 0.0718, 0.1798, 0.3078]], "relaxed_in": "r²SCAN", "before_relaxation": {"source": "a guess, made by putting other elements into another crystal's structure, with its cell estimated from like compounds, by learned potentials and a fit to DFT's volumes", "space_group": "I-42d", "cell": {"a": 8.468, "c": 8.501}, "sites": [["Ca", "4a", 0, 0, 0], ["Cm", "8d", 0.3713, 0.25, 0.125], ["S", "16e", 0.0725, 0.1794, 0.3072]]}}, "values": {"formation_energy_eV_per_atom": -2.304, "energy_above_hull_meV_per_atom": 18, "cohesive_energy_eV_per_atom": 5.37, "band_gap_eV": 2.21, "gap_is_direct": true, "least_direct_gap_eV": 2.21, "density_g_per_cm3": 7.17, "volume_Å3_per_atom": 21.93, "magnetic_order": "antiferromagnetic", "kind_of_order_is_decided_in_this_method": true, "net_moment_μB_per_formula_unit": 0.0, "formation_energy_with_spin_orbit_eV_per_atom": -2.285, "band_gap_with_spin_orbit_eV": 2.14, "dimensions_of_bonding": 3, "is_polar": false, "nearest_neighbours_Å": {"Cm–S": 2.81, "Ca–S": 2.83}, "neighbours": {"Ca": "8 S (4 at 2.83 and 4 at 3.10 Å)", "Cm": "8 S at 2.81 to 3.08 Å", "S": "4 Cm at 2.81 to 3.08 Å and 2 Ca at 2.83 and 3.10 Å"}, "shortest_distances_of_other_pairs_Å": {"Ca–Cm": 3.94, "Cm–Cm": 3.99}, "lowest_mixture_of_other_formulas": [{"formula": "Cm2S3", "space_group": "Pnma", "share_of_atoms": 0.714, "formation_energy_eV_per_atom": -2.266, "structure_is_by_analogy": true}, {"formula": "CaS", "space_group": "Fm-3m", "share_of_atoms": 0.286, "formation_energy_eV_per_atom": -2.461, "structure_is_from": "the Materials Project"}], "energy_above_that_mixture_meV_per_atom": 18}, "notes_on_the_results": {"notes": ["Through its 8 S, Ca shares faces with 8 Cm, edges with 4 Ca, and corners with 8 Cm. Through its 8 S, Cm shares faces with 4 Ca and 4 Cm, edges with 4 Cm, and corners with 4 Ca and 4 Cm.", "The formation energy is relative to fcc Ca, antiferromagnetic distorted double hcp Cm and orthorhombic S₈.", "Another structure of this formula, one built by analogy with a form of CaY₂S₄, in space group Pnma, lies 15 meV per atom above the crystal.", "The relaxed crystal is itself among the listed phases, one built by analogy with a form of CaSm₂S₄.", "The band gap is direct, at Γ."]}, "run_times": {"relaxation_and_ground_state": ["r²SCAN single point, 9 runs (spin-polarised): from 47 s (14 atoms, 3×3×3 k-mesh) to 2.9 min (14 atoms, 5×5×5 k-mesh) on 4 vCPUs (Intel Xeon), summing to 13 min.", "r²SCAN single point, 3 runs (spin-polarised): from 37 s (28 atoms, 16 k-points, light settings) to 59 s (14 atoms, 5×5×5 k-mesh) on 16 vCPUs (Intel Xeon), summing to 2.4 min.", "r²SCAN relaxation (14 atoms, 3×3×3 k-mesh, spin-polarised, 5 steps): 4.2 min on 4 vCPUs (Intel Xeon).", "r²SCAN single point with band energies, 2 runs (14 atoms, 5×5×5 k-mesh, spin-polarised): 51 s (bands at 4 k-points) and 85 s (bands at 54 k-points) on 16 vCPUs (Intel Xeon).", "r²SCAN single point with band energies (14 atoms, 3×3×3 k-mesh, bands at 10 k-points, spin-polarised): 92 s on 4 vCPUs (Intel Xeon).", "r²SCAN+SOC single point with band energies (14 atoms, 3×3×3 k-mesh, bands at 10 k-points): 94 s on 16 vCPUs (Intel Xeon).", "Together these used 2.9 vCPU-hours."]}}